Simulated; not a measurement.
{"material": "amorphous SiO₂/largely crystalline HfO₂ with an oxide layer of Tl, at 10.9×10¹⁴ cations/cm²", "family": "thinner and thicker dipole layers between amorphous silica and largely crystalline hafnia", "design": {"dopant": "Tl", "codopant": null, "share": 50, "cations": 12}, "added_cations_1e14_per_cm2": {"Tl": 10.88}, "method": "Learned potentials made this structure. NEP89 quenched the two films, and PET-MAD relaxed them, and then, with every mass set to 25 u, melted the middle of the stack at 5000 K, held it at 3200 K for 4.5 ps, cooled it to 1400 K in 9 ps and then to 100 K, and relaxed it. r²SCAN at 500 eV (PAW, Γ point, dipole correction) then relaxed it for up to 12 steps, towards 0.12 eV/Å. Atoms tagged 0 stayed where the potentials put them, and those tagged 2 moved as one body. The undoped stacks' and crystalline oxides' values were calculated beforehand in the DFT code, with the same PAW files. A threshold shift is the vacuum step of a blank, which is the same stack with a layer of HfO₂, less this stack's. The blank's layer has as many cations as this one. What HSE06 adds to the blank is taken from a blank with eight. No cell was tested for whether bonds still join the silica to the hafnia.", "check_against_measurements": "At this dose the method failed its check. With La, Al and Y, mean shifts from the blank were 0.37 V off, where predicting no shift gives 0.29, though the three came out in the measured order. From the stack with no layer, which wasn't the check's zero, they were 0.20 V off. The measured values were interpolated or scaled from other doses, and the other elements and quantities are unchecked at this one. No measured shift was compared for Tl.", "limits": "There is no silicon channel, gate metal or fixed charge, and the layer was put at the interface by hand. The potentials have no explicit long-range electrostatics. PET-MAD's energies favour large dipoles more than r²SCAN's do, so it probably exaggerates differences between layers. The slab's free faces can set its gap. The melt's height is fixed by an assumed volume for each oxide, which the added thickness mostly repeats.", "note": "This is one small glass. Its step scatters from glass to glass by 0.6 to 1.2 V, depending on the layer, so only the mean of many is a prediction. A state's shares are as the DFT code divides it among the atoms, and another division would give other shares.", "zero_of_the_shifts": "The blank only adds HfO₂ to HfO₂, which should shift nothing, yet its vacuum step lies 0.41 ± 0.05 V from that of the stack with no layer, for an unknown cause. So the zero of these shifts is unsure by about that much, and those from the blank were mostly more negative than the measured ones.", "threshold_shift_of_all_cells_V": {"mean": -1.462, "standard_error": 0.076, "cells": 119, "mean_from_the_stack_with_no_layer": -1.042}, "r2SCAN": {"vacuum_step_hafnia_less_silica_eV": 0.38, "slab_gap_eV": 2.211, "highest_filled_state_shares": {"O": 0.58, "Si": 0.0, "Hf": 0.05, "Tl": 0.36}, "lowest_empty_state_shares": {"O": 0.3, "Si": 0.01, "Hf": 0.03, "Tl": 0.66}, "threshold_shift_V": -2.123, "largest_force_left_eV_per_angstrom": 0.103, "dopants": {"Tl": {"effective_coordination_number": 3.14, "oxygen_bond_angstrom": 2.561, "share_of_its_oxygens_on_Si": 0.19, "share_of_its_oxygens_on_Hf": 0.84}}, "Si_O_Si_bridges": 46, "oxygens_on_one_Si": 4, "O_O_bonds": 0}, "structure_from_the_learned_potentials": {"cell_angstrom": [10.5, 10.5, 30.0], "elements": "O O O O Si O O Si Si Si O O Si O O O O Si Si O O O O O Si Si O Si O O O O O Si Si Si O Si Si Si Si O O O O O O Si O O O O O O O O O O Si Si Si O O Si O O Si O O O Si O O O O O Hf O O Hf O O O O Hf O O O O O O O Hf O Hf O Hf O O Hf O O Hf Hf Hf Hf O Hf Hf O O Hf O O Hf O O O O O O Hf Hf O Hf O O O O O Hf Hf Hf O O Hf O Hf O O Hf O O O Tl Tl Tl Tl O O Tl O Tl O Tl O Tl O Tl Tl Tl Tl", "tags": "101101000001100010010001011001010111111110001101100101011110111010010001211112222122122111112211122211121112211212122121211121121212222212211222111111111111111111", "positions_angstrom": [[1.45, 6.487, 10.51], [8.428, 9.501, 7.189], [3.162, 3.336, 11.188], [1.001, 6.931, 13.211], [6.46, 1.243, 5.712], [8.527, 8.387, 12.068], [7.334, 5.438, 5.429], [0.918, 10.482, 6.227], [5.293, 10.36, 7.957], [8.407, 6.592, 5.888], [3.147, 2.494, 5.795], [9.686, 2.586, 10.912], [7.272, 8.177, 11.111], [2.041, 4.934, 5.766], [6.105, 4.55, 7.679], [6.341, 0.931, 7.305], [5.437, 0.042, 9.525], [0.314, 2.493, 8.039], [7.405, 8.448, 7.884], [1.669, 9.332, 10.007], [0.814, 1.424, 6.949], [8.409, 8.034, 5.057], [5.873, 8.886, 7.496], [4.519, 5.171, 9.907], [0.693, 5.272, 6.633], [5.041, 10.212, 12.3], [8.171, 4.486, 11.64], [3.574, 0.929, 5.841], [9.287, 2.164, 8.432], [5.419, 2.766, 9.485], [3.861, 0.274, 7.316], [5.409, 1.215, 11.744], [2.281, 0.068, 5.328], [0.378, 9.338, 8.994], [1.458, 5.947, 12.042], [9.649, 4.228, 11.037], [5.484, 4.5, 12.196], [0.39, 6.414, 9.293], [9.096, 1.453, 9.862], [6.914, 5.354, 12.235], [2.493, 10.43, 10.824], [7.872, 6.982, 7.38], [10.147, 10.115, 5.278], [5.003, 0.852, 5.042], [5.81, 0.614, 17.06], [10.184, 7.884, 9.186], [0.218, 3.897, 7.298], [5.945, 1.422, 10.217], [3.178, 1.034, 9.82], [9.927, 5.966, 5.862], [1.153, 6.205, 7.861], [6.063, 9.109, 11.754], [7.592, 0.254, 5.052], [3.518, 9.756, 11.87], [3.555, 4.084, 7.806], [7.56, 1.286, 10.269], [3.058, 5.594, 12.266], [7.239, 5.642, 13.777], [2.267, 2.227, 10.473], [6.264, 4.364, 6.047], [4.077, 4.673, 11.392], [9.934, 0.042, 9.659], [9.862, 5.19, 9.717], [4.898, 4.13, 8.72], [1.285, 2.746, 9.315], [6.743, 2.852, 5.598], [3.355, 4.049, 6.18], [0.382, 4.654, 12.054], [0.94, 9.397, 7.431], [4.732, 4.597, 5.492], [8.635, 9.6, 5.58], [7.459, 8.484, 9.519], [4.576, 9.574, 23.142], [2.706, 9.399, 18.828], [2.747, 2.027, 19.018], [8.75, 9.789, 18.677], [4.643, 0.877, 15.581], [7.345, 0.828, 24.902], [2.047, 9.572, 22.936], [0.805, 2.574, 24.524], [7.344, 7.83, 24.914], [2.827, 0.769, 16.242], [7.344, 4.323, 24.908], [4.901, 4.328, 24.95], [6.541, 2.588, 17.234], [4.901, 7.822, 24.953], [4.58, 2.576, 23.137], [2.32, 6.58, 18.472], [8.692, 0.864, 21.29], [8.739, 4.291, 21.286], [6.57, 4.678, 17.122], [3.401, 0.756, 21.298], [6.05, 2.575, 24.531], [9.823, 9.574, 23.145], [6.099, 4.897, 19.186], [3.29, 4.182, 21.191], [7.483, 2.535, 20.837], [4.903, 0.827, 24.953], [7.296, 6.083, 22.953], [6.048, 9.574, 24.534], [9.853, 6.729, 18.53], [3.26, 7.855, 21.264], [1.848, 0.602, 17.973], [0.8, 6.075, 24.527], [4.294, 2.462, 20.393], [2.305, 9.634, 20.811], [5.057, 10.305, 13.91], [3.462, 7.824, 23.422], [6.044, 6.075, 24.534], [7.585, 6.13, 19.523], [4.534, 6.004, 19.454], [8.709, 7.826, 23.435], [8.244, 1.892, 16.395], [7.294, 9.576, 22.949], [9.356, 6.119, 20.543], [4.579, 6.076, 23.134], [10.157, 4.328, 24.955], [0.668, 8.31, 20.361], [2.098, 7.828, 24.9], [0.184, 1.52, 17.41], [9.825, 6.078, 23.141], [2.697, 6.006, 20.538], [9.526, 9.724, 20.48], [0.742, 0.261, 20.063], [3.465, 4.326, 23.419], [7.712, 3.011, 18.907], [5.3, 2.704, 15.484], [2.051, 2.577, 22.936], [5.906, 3.836, 20.871], [2.098, 4.321, 24.893], [9.308, 0.161, 16.91], [3.467, 0.825, 23.419], [8.713, 4.327, 23.434], [10.158, 0.826, 24.953], [9.827, 2.578, 23.141], [0.803, 9.572, 24.526], [0.773, 5.495, 20.451], [8.715, 0.826, 23.431], [2.098, 0.822, 24.89], [8.908, 9.98, 15.108], [0.908, 7.897, 18.428], [2.049, 6.081, 22.94], [10.156, 7.823, 24.958], [7.3, 2.58, 22.947], [9.774, 3.794, 17.634], [2.538, 8.243, 14.545], [5.202, 5.278, 15.195], [2.912, 3.895, 17.352], [4.979, 3.139, 18.545], [0.572, 9.417, 17.124], [7.092, 8.414, 14.432], [8.796, 7.948, 21.28], [0.692, 2.861, 20.764], [1.584, 1.142, 11.536], [8.008, 1.61, 13.949], [6.704, 6.647, 11.282], [10.341, 9.472, 13.002], [5.943, 1.29, 20.52], [7.862, 7.26, 17.454], [9.546, 5.681, 14.576], [6.033, 9.308, 20.734], [4.439, 7.831, 17.828]]}, "structure_after_r2SCAN": {"cell_angstrom": [10.5, 10.5, 30.0], "elements": "O O O O Si O O Si Si Si O O Si O O O O Si Si O O O O O Si Si O Si O O O O O Si Si Si O Si Si Si Si O O O O O O Si O O O O O O O O O O Si Si Si O O Si O O Si O O O Si O O O O O Hf O O Hf O O O O Hf O O O O O O O Hf O Hf O Hf O O Hf O O Hf Hf Hf Hf O Hf Hf O O Hf O O Hf O O O O O O Hf Hf O Hf O O O O O Hf Hf Hf O O Hf O Hf O O Hf O O O Tl Tl Tl Tl O O Tl O Tl O Tl O Tl O Tl Tl Tl Tl", "tags": "101101000001100010010001011001010111111110001101100101011110111010010001211112222122122111112211122211121112211212122121211121121212222212211222111111111111111111", "positions_angstrom": [[1.442, 6.495, 10.529], [8.428, 9.501, 7.189], [3.187, 3.329, 11.168], [0.997, 6.866, 13.253], [6.46, 1.243, 5.712], [8.562, 8.386, 12.031], [7.334, 5.438, 5.429], [0.918, 10.482, 6.227], [5.293, 10.36, 7.957], [8.407, 6.592, 5.888], [3.147, 2.494, 5.795], [9.7, 2.575, 10.894], [7.296, 8.169, 11.101], [2.041, 4.934, 5.766], [6.105, 4.55, 7.679], [6.341, 0.931, 7.305], [5.439, 0.046, 9.516], [0.314, 2.493, 8.039], [7.405, 8.448, 7.884], [1.673, 9.336, 10.001], [0.814, 1.424, 6.949], [8.409, 8.034, 5.057], [5.873, 8.886, 7.496], [4.519, 5.175, 9.897], [0.693, 5.272, 6.633], [5.062, 10.188, 12.284], [8.187, 4.476, 11.618], [3.574, 0.929, 5.841], [9.287, 2.164, 8.432], [5.418, 2.761, 9.475], [3.861, 0.274, 7.316], [5.408, 1.201, 11.738], [2.281, 0.068, 5.328], [0.382, 9.334, 8.999], [1.462, 5.926, 12.055], [9.662, 4.215, 11.024], [5.509, 4.496, 12.173], [0.399, 6.413, 9.302], [9.097, 1.447, 9.859], [6.94, 5.352, 12.224], [2.502, 10.425, 10.826], [7.872, 6.982, 7.38], [10.147, 10.115, 5.278], [5.003, 0.852, 5.042], [5.886, 0.545, 17.001], [10.192, 7.879, 9.178], [0.218, 3.897, 7.298], [5.947, 1.421, 10.219], [3.175, 1.024, 9.803], [9.927, 5.966, 5.862], [1.153, 6.205, 7.861], [6.084, 9.101, 11.719], [7.592, 0.254, 5.052], [3.543, 9.735, 11.838], [3.555, 4.084, 7.806], [7.56, 1.281, 10.253], [3.066, 5.581, 12.254], [7.286, 5.648, 13.757], [2.281, 2.221, 10.468], [6.264, 4.364, 6.047], [4.096, 4.672, 11.39], [9.932, 0.037, 9.639], [9.876, 5.182, 9.704], [4.898, 4.13, 8.72], [1.296, 2.74, 9.308], [6.743, 2.852, 5.598], [3.355, 4.049, 6.18], [0.408, 4.616, 12.028], [0.94, 9.397, 7.431], [4.732, 4.597, 5.492], [8.635, 9.6, 5.58], [7.472, 8.486, 9.505], [4.694, 9.485, 23.119], [2.831, 9.293, 18.815], [2.871, 1.932, 18.971], [8.878, 9.676, 18.676], [4.718, 0.856, 15.543], [7.463, 0.738, 24.879], [2.165, 9.483, 22.913], [0.923, 2.485, 24.502], [7.462, 7.741, 24.891], [2.924, 0.659, 16.22], [7.462, 4.234, 24.885], [5.019, 4.239, 24.928], [6.642, 2.499, 17.22], [5.019, 7.733, 24.93], [4.698, 2.487, 23.114], [2.438, 6.474, 18.435], [8.809, 0.774, 21.265], [8.848, 4.197, 21.25], [6.703, 4.596, 17.1], [3.525, 0.665, 21.27], [6.168, 2.486, 24.508], [9.941, 9.484, 23.122], [6.208, 4.819, 19.176], [3.401, 4.087, 21.156], [7.604, 2.441, 20.818], [5.021, 0.738, 24.93], [7.414, 5.994, 22.93], [6.166, 9.485, 24.511], [9.956, 6.651, 18.527], [3.388, 7.767, 21.245], [1.972, 0.494, 17.967], [0.918, 5.986, 24.504], [4.411, 2.366, 20.372], [2.434, 9.537, 20.807], [5.083, 10.249, 13.889], [3.58, 7.735, 23.399], [6.162, 5.986, 24.511], [7.682, 6.071, 19.496], [4.649, 5.932, 19.45], [8.827, 7.737, 23.412], [8.351, 1.751, 16.405], [7.412, 9.487, 22.926], [9.458, 6.025, 20.532], [4.697, 5.987, 23.111], [10.275, 4.239, 24.932], [0.797, 8.22, 20.37], [2.216, 7.738, 24.877], [0.303, 1.397, 17.389], [9.943, 5.989, 23.118], [2.816, 5.915, 20.54], [9.648, 9.633, 20.487], [0.866, 0.156, 20.039], [3.583, 4.236, 23.396], [7.827, 2.915, 18.882], [5.412, 2.666, 15.464], [2.169, 2.488, 22.913], [6.023, 3.741, 20.843], [2.216, 4.232, 24.87], [9.445, 0.031, 16.918], [3.585, 0.736, 23.396], [8.831, 4.238, 23.411], [10.276, 0.737, 24.931], [9.945, 2.489, 23.118], [0.921, 9.483, 24.503], [0.884, 5.44, 20.42], [8.833, 0.737, 23.408], [2.216, 0.733, 24.867], [9.055, 9.858, 15.091], [1.028, 7.793, 18.442], [2.167, 5.992, 22.917], [10.274, 7.734, 24.935], [7.418, 2.491, 22.924], [9.873, 3.679, 17.656], [2.608, 8.151, 14.63], [5.286, 5.227, 15.251], [2.987, 3.836, 17.342], [5.089, 3.06, 18.52], [0.694, 9.282, 17.098], [7.127, 8.359, 14.472], [8.918, 7.859, 21.261], [0.823, 2.785, 20.739], [1.61, 1.144, 11.542], [8.188, 1.476, 14.011], [6.733, 6.637, 11.259], [10.416, 9.348, 13.018], [6.063, 1.201, 20.472], [7.995, 7.136, 17.416], [9.578, 5.442, 14.606], [6.145, 9.221, 20.718], [4.545, 7.74, 17.84]]}, "run_times": ["melt and quench of 2 cells with the learned potential PET-MAD, 64 runs (162 atoms): 2,665 to 5,609 s each on 4 vCPUs (AMD EPYC, Intel Xeon).", "r²SCAN relaxation, 119 runs (162 atoms): 107 to 829 s each on 16 vCPUs (AMD EPYC, Intel Xeon).", "HSE06 single point, 4 runs (162 atoms): 426 to 900 s each on 16 vCPUs (AMD EPYC, Intel Xeon)."]}